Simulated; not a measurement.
{"formula": "Pr2Co2Al", "space_group": "Immm", "property": "electric field gradients and quadrupole couplings", "method": {"name": "r²SCAN", "program": "our DFT code", "known_error": "In our tests on 74 crystals, none a known magnet or with a U, 83 quadrupole couplings lay typically 10% from the measured ones, but small ones can be far off, and in four salts with nearly degenerate d orbitals Fe's Mössbauer splittings were mostly 1.6 to 3 times too large."}, "notes": ["The gradients are for atoms at rest. Vzz is the tensor's principal value of largest size. A coupling is the size of eQVzz/h, for the isotope's tabulated quadrupole moment Q (Stone, IAEA, INDC(NDS)-0833, 2021).", "The gradients are those of the magnetic state, whose order, uneven filling of the orbitals or slight distortion can give a site a gradient or an asymmetry that the structure's symmetry forbids. Where it makes a site's atoms differ, the largest is given. An NQR line leaves out the hyperfine field of that order, which would split it.", "In our tests on five metals of lanthanides with 4f in the core, each relaxed in both codes, our DFT code's and VASP's gradients at atoms other than the lanthanide and Pt differed by up to a quarter, and small ones and their asymmetries by more.", "Any hyperfine field from the 4f moments of Pr is left out.", "The remaining notes are on the crystal's structure and ground state.", "Pr is calculated as trivalent, with its 4f electrons held in the core, so their moment and levels are left out. Its PAW file is pslibrary's, regenerated with an added f projector that was set by agreement with VASP.", "r²SCAN puts the magnetic metals Cr, Fe and Co too low in energy beside many of their compounds, so one that has been made can seem unstable, most of all where that element is among its competing phases.", "r²SCAN can give a metal moments that are too large, or that the real one lacks, and can choose the wrong order."], "caution": "Some of these results are doubtful; see the notes after them.", "values": {"sites": {"Pr": {"Vzz_1e21_V_per_m2": null}, "Co": {"Vzz_1e21_V_per_m2": -3.25, "asymmetry": 0.61, "isotope": "59Co", "quadrupole_coupling_size_MHz": 33.0, "highest_NQR_line_MHz": 6.8}, "Al": {"Vzz_1e21_V_per_m2": 2.01, "asymmetry": 0.63, "Vzz_axis": "along c", "isotope": "27Al", "quadrupole_coupling_size_MHz": 7.14, "highest_NQR_line_MHz": 2.01}}}, "structure": {"cell": {"a": 4.304, "b": 5.159, "c": 9.452}, "sites": [["Pr", "4i", 0, 0, 0.3082], ["Co", "4g", 0, 0.2659, 0], ["Al", "2b", 0, 0.5, 0.5]], "relaxed_in": "r²SCAN", "starting_structure": "a measured one from the Crystallography Open Database"}, "ground_state": {"method": "r²SCAN", "program": "our DFT code", "energy_above_hull_meV_per_atom": 99, "magnetic_order_without_4f_moments": "ferromagnetic"}, "notes_on_the_results": {"notes": ["In 10²¹ V/m², Vzz comes out as −14.5 (asymmetry 0.92) at Pr. That isn't given as a value, since the 4f electrons are frozen as a round shell, which leaves out their own gradient.", "By Löwdin's projections, Al's p orbital along the axis of Vzz holds 0.84 electrons, and the two across it 0.88 each on average. These counts move charge from anions to cations, so they compare only between sites with like neighbours, and to about 0.03 electron. In our tests an imbalance of under 0.2 electron followed the gradient poorly.", "At Co, a coarser mesh of k-points may change the gradient by up to a quarter, or by 0.04 × 10²¹ V/m² where it is small.", "Where the asymmetry is near 1, Vzz's sign and axis say little.", "The remaining notes are on the crystal's structure and ground state.", "Its cell's c ends 8% longer than in the measured structure from which it began, which is beyond the usual error."]}, "run_times": {"this_property": ["Our DFT code, r²SCAN single point with electric field gradients, 2 runs (5 atoms, spin-polarised): 29 s (2,000 k-points) and 87 s (4,000 k-points) on 16 vCPUs (AMD EPYC).", "Our DFT code, r²SCAN single point (5 atoms, 864 k-points, spin-polarised): 78 s on 4 vCPUs (AMD EPYC).", "Together these used 36 vCPU-minutes."]}}